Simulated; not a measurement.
{"property": "adsorption energy", "adsorbate": "HI", "adsorbate_name": "hydrogen iodide", "adsorbate_formula": "HI", "surface": "bare Cu(111)", "series": ["Adsorption of the hydrogen halides on bare Cu(111), changing the halogen", "Adsorption of HI on the close-packed faces of bare metals, changing the metal", "Adsorption of HI on the metals, nitrides and oxides that meet in selective deposition, changing the surface"], "definition": "The energy of the slab with one adsorbate, less those of the relaxed clean slab and the free adsorbate, so that a negative one means binding. It has no zero-point, thermal or spin–orbit term.", "method": "Plane-wave PAW DFT, with a dipole correction and Gaussian smearing of 0.2 eV, extrapolated to none. r²SCAN+rVV10 relaxed the slabs at a cutoff of 570 eV with a shifted 2×2 mesh, and their energies are single points with a shifted 4×4 mesh. rev-vdW-DF2, vdW-DF2 and RPBE each relaxed the lowest structure and its references again, with no search of its own (so a looser form may be lower in it) and with the slab scaled to its own lattice, at 510 eV (570 for vdW-DF2). The free adsorbate is in a box, at Γ with 0.01 eV of smearing. The DFT code's cutoffs are the middle of a smooth edge, and its single points have its search for lower electronic states. The slab's runs have no spin.", "slab": "The slab was cut from the bulk crystal, with 4 atomic layers. The lowest 2 are held at the bulk's places. Its cell has 64 Cu, and one adsorbate on one side, which is 1.14 per nm².", "search": "The learned potential PET-MAD with D3 and another learned potential proposed poses from 208 starts and 24 further moves. DFT took a few steps in 13 trials, and went on to relax 7. The search was for the whole molecule, and didn't look for its reactions, whose products may lie much lower. Starts were put in contact, so a barrier may lie between the gas and a structure here.", "known_errors": "Against 16 measured energies of NH₃ and small organic molecules on Cu, Ag, Au and Pt, r²SCAN+rVV10 failed our check. It missed them by 0.22 eV on average (31% of their mean), always binding too strongly, and changes between like cases by 0.22 eV (42%). The other methods' errors in the energies were 11% in rev-vdW-DF2, 34% in vdW-DF2 and 55% in RPBE (4 cases). Against the RPA on its own structures, on Cu, Ru, Mo and TiN, r²SCAN+rVV10 bound molecules more strongly by 0.42 eV on average (44%, in 38 cases), and atoms and radicals by 0.45 eV (12%, in 17). rev-vdW-DF2 did so by 21% and 13%. In 70 random cases, two searches that were at least as thorough as this one differed by over 0.05 eV in five (by up to 1.2 eV, or about 50%), and in a sixth only one of them found a minimum with the molecule whole. So a lower structure is missed in a few per cent or more. In 25 cases, 1.3 to 2 times the area moved the energy by 0.02 eV on average (1%), and 0.19 at most. On ten metallic faces two more held layers moved CO's and O's energies by 0.06 eV on average (2%), and by 0.13 at most.", "adsorption_energy_eV": {"r²SCAN+rVV10": -0.44, "rev-vdW-DF2": -0.33, "vdW-DF2": -0.21, "RPBE": -0.02}, "agreement": "The 4 functionals agree on the sign. They span 0.42 eV, or 95% of r²SCAN+rVV10's value.", "lower_product_from_another_start": {"about": "So in r²SCAN+rVV10 the whole adsorbate is at best metastable. The barrier to this wasn't calculated and may be high, and other products may lie lower.", "binding": "It is split into I (bonded to the surface's Cu) and H (bonded to the surface's Cu). Within the adsorbate 1 I–H bond opened.", "energy_from_the_same_zero_eV": {"r²SCAN+rVV10": -2.35, "rev-vdW-DF2": -1.94, "vdW-DF2": -1.34, "RPBE": -1.38}}, "in_r²SCAN+rVV10": {"geometry": {"about": "A bond here is a distance within 0.4 Å of the sum of two covalent radii, or 0.3 Å with H.", "binding": "Its I is bonded to 1 Cu of the surface.", "bonds_to_the_surface": {"adsorbate I to surface Cu": {"ang": [2.73], "bond_index_ICOBI": [0.14]}}, "height_of_its_lowest_I_over_the_outermost_Cu_ang": 2.78, "its_most_changed_bonds_free_and_adsorbed_ang": {"I–H": [[1.612, 1.631]]}, "largest_move_in_the_slab_but_for_H_ang": {"Cu": 0.06}, "shortest_distance_to_its_periodic_images_ang": 8.61}, "parts_of_the_energy_eV": {"straining_the_slab": 0.02, "straining_the_adsorbate": 0.0, "joining_the_two_in_those_shapes": -0.46}, "rVV10's_term_within_the_whole_eV": -0.23, "bader_charges_e": {"net_on_the_adsorbate's_atoms": 0.09, "at_its_closest_bonds_before_and_after": {"adsorbate I": [0.06, 0.14], "surface Cu": [-0.03, 0.03]}}, "dipole_of_the_free_adsorbate_debye": 0.48, "work_function_clean_and_covered_eV": [4.93, 4.24], "d_band_centre_of_the_clean_site_from_the_fermi_level_eV": {"Cu": -2.6}, "vibrations": {"about": "Harmonic and unscaled. The slab is fixed but for atoms bonded to the adsorbate (unless 6.5 or more times as heavy as their partner), so some modes are partly the slab's. The zero-point change is with all of it fixed. The adsorbed list has only modes with over 12% of their kinetic energy on the adsorbate, so it may lack the Cu–I stretching against the surface, in which mostly the slab's lighter atom moves. Modes against the surface are rough, and those under 100 cm⁻¹ aren't listed.", "free_per_cm": [2319], "adsorbed_per_cm": [2174, 252], "change_of_zero_point_energy_on_adsorption_eV": 0.01}, "other_relaxed_structures": [{"binding": "Its I is bonded to 2 Cu of the surface.", "closest_bonds": ["adsorbate I to surface Cu, 2.88 Å", "adsorbate I to surface Cu, 2.91 Å"], "energy_from_the_same_zero_eV": -0.41}], "structure": {"about": "In Å, from the slab's nearest atom, with z along the outward normal.", "cell_ang": [[10.07, 0.0, 0.0], [-5.035, 8.721, 0.0], [0.0, 0.0, 23.0]], "adsorbate": ["I -0.05 -0.18 2.72", "H 0.31 1.32 3.23"], "nearest_atoms_of_the_slab": ["Cu 0.00 0.00 0.00", "Cu 1.26 2.19 -0.08", "Cu -1.27 -2.20 -0.08", "Cu 1.26 -2.20 -0.08", "Cu -2.54 -0.01 -0.07", "Cu -1.26 2.20 -0.08", "Cu 2.53 0.00 -0.08", "Cu 0.00 4.36 -0.06", "Cu 3.78 2.18 -0.06", "Cu 0.01 -1.45 -2.08"]}}, "as_the_other_functionals_relaxed_it": {"rev-vdW-DF2": {"lattice_longer_by_percent": 1.3, "bond_from_its_I_to_Cu_ang": 2.79}, "vdW-DF2": {"lattice_longer_by_percent": 5.4, "binding": "No atom of it is within bonding distance of the surface, and it has no ordinary hydrogen bond.", "distance_from_its_I_to_Cu_ang": 3.48}, "RPBE": {"lattice_longer_by_percent": 3.2, "binding": "No atom of it is within bonding distance of the surface, and it has no ordinary hydrogen bond.", "distance_from_its_H_to_Cu_ang": 3.52}}, "orbital_levels_from_the_vacuum_eV": {"about": "An empty level within 1.2 eV of the vacuum is left out.", "r²SCAN+rVV10": {"free_adsorbate": {"highest_filled": -7.08, "lowest_empty": -1.46}}}, "runs_below": "They are those on the slab with its adsorbate, and any that ran out of memory. The references' had like inputs, and are left out with their warnings. The first steps were stopped after six on purpose, which the DFT code can call a failure.", "run_times": ["relaxations with a learned potential, and not DFT (66 atoms): 17 s on one shared H100.", "search for poses with the learned potential PET-MAD-S 1.6.0 and D3 (66 atoms): 406 s on 16 vCPUs (AMD EPYC).", "r²SCAN+rVV10 first steps from several poses in the DFT code, 4 runs (66 atoms): 270 to 733 s each on 8 vCPUs (AMD EPYC).", "r²SCAN+rVV10 relaxation, 4 runs (66 atoms): 44 to 152 s each on 8 vCPUs (AMD EPYC).", "r²SCAN+rVV10 forces at displaced structures, for vibrations, in the DFT code (66 atoms): 914 s on 8 vCPUs (AMD EPYC).", "r²SCAN+rVV10 single point, 3 runs (66 atoms): 394 to 922 s each on 8 vCPUs (AMD EPYC).", "rev-vdW-DF2 relaxation, 2 runs (66 atoms): 71 to 153 s each on 8 vCPUs (AMD EPYC).", "rev-vdW-DF2 single point, 2 runs (66 atoms): 118 to 175 s each on 8 vCPUs (AMD EPYC).", "vdW-DF2 relaxation, 2 runs (66 atoms): 135 to 167 s each on 8 vCPUs (AMD EPYC).", "vdW-DF2 single point, 2 runs (66 atoms): 81 to 103 s each on 16 vCPUs (AMD EPYC).", "RPBE relaxation, 2 runs (66 atoms): 56 to 409 s each on 8 vCPUs (AMD EPYC).", "RPBE single point, 2 runs (66 atoms): 78 to 85 s each on 16 vCPUs (AMD EPYC)."]}